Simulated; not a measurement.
{"material": "amorphous SiO₂/largely crystalline HfO₂ with an oxide layer of 50% Ge and 50% Lu, at 10.9×10¹⁴ cations/cm²", "family": "thinner and thicker dipole layers between amorphous silica and largely crystalline hafnia", "design": {"dopant": "Ge", "codopant": "Lu", "share": 50, "cations": 12}, "added_cations_1e14_per_cm2": {"Ge": 5.44, "Lu": 5.44}, "method": "Learned potentials made this structure. NEP89 quenched the two films, and PET-MAD relaxed them, and then, with every mass set to 25 u, melted the middle of the stack at 5000 K, held it at 3200 K for 4.5 ps, cooled it to 1400 K in 9 ps and then to 100 K, and relaxed it. r²SCAN at 500 eV (PAW, Γ point, dipole correction) then relaxed it for up to 12 steps, towards 0.12 eV/Å. Atoms tagged 0 stayed where the potentials put them, and those tagged 2 moved as one body. The undoped stacks' and crystalline oxides' values were calculated beforehand in the DFT code, with the same PAW files. A threshold shift is the vacuum step of a blank, which is the same stack with a layer of HfO₂, less this stack's. The blank's layer has as many cations as this one. What HSE06 adds to the blank is taken from a blank with eight. No cell was tested for whether bonds still join the silica to the hafnia.", "check_against_measurements": "At this dose the method failed its check. With La, Al and Y, mean shifts from the blank were 0.37 V off, where predicting no shift gives 0.29, though the three came out in the measured order. From the stack with no layer, which wasn't the check's zero, they were 0.20 V off. The measured values were interpolated or scaled from other doses, and the other elements and quantities are unchecked at this one. No measured shift was compared for Ge. No measured shift was compared for Lu.", "limits": "There is no silicon channel, gate metal or fixed charge, and the layer was put at the interface by hand. The potentials have no explicit long-range electrostatics. PET-MAD's energies favour large dipoles more than r²SCAN's do, so it probably exaggerates differences between layers. The slab's free faces can set its gap. The melt's height is fixed by an assumed volume for each oxide, which the added thickness mostly repeats.", "note": "This is one small glass. Its step scatters from glass to glass by 0.6 to 1.2 V, depending on the layer, so only the mean of many is a prediction. A state's shares are as the DFT code divides it among the atoms, and another division would give other shares.", "zero_of_the_shifts": "The blank only adds HfO₂ to HfO₂, which should shift nothing, yet its vacuum step lies 0.41 ± 0.05 V from that of the stack with no layer, for an unknown cause. So the zero of these shifts is unsure by about that much, and those from the blank were mostly more negative than the measured ones. This layer's mean shift is negative from the blank and positive from the stack with no layer, so the calculation doesn't show which way it moves a threshold.", "threshold_shift_of_all_cells_V": {"mean": -0.181, "standard_error": 0.082, "cells": 127, "mean_from_the_stack_with_no_layer": 0.219}, "r2SCAN": {"vacuum_step_hafnia_less_silica_eV": -1.69, "slab_gap_eV": 2.903, "highest_filled_state_shares": {"Si": 0.03, "O": 0.53, "Hf": 0.0, "Lu": 0.03, "Ge": 0.41}, "lowest_empty_state_shares": {"Si": 0.0, "O": 0.9, "Hf": 0.08, "Lu": 0.02, "Ge": 0.0}, "threshold_shift_V": 1.048, "largest_force_left_eV_per_angstrom": 0.76, "dopants": {"Ge": {"effective_coordination_number": 3.74, "oxygen_bond_angstrom": 1.783, "share_of_its_oxygens_on_Si": 0.43, "share_of_its_oxygens_on_Hf": 0.29}, "Lu": {"effective_coordination_number": 5.85, "oxygen_bond_angstrom": 2.251, "share_of_its_oxygens_on_Si": 0.27, "share_of_its_oxygens_on_Hf": 0.63}}, "Si_O_Si_bridges": 40, "oxygens_on_one_Si": 16, "O_O_bonds": 1}, "structure_from_the_learned_potentials": {"cell_angstrom": [10.5, 10.5, 31.0], "elements": "Si Si O O Si O Si O Si Si O O O O O O Si O O Si O O Si O O O O O Si O O O O Si O O Si Si O O Si O Si Si O O Si Si O O O O O O Si O O O O O O O Si O O Si O Si Si O O Si O O O O O O Hf O Hf O O O Hf O O O O O O O Hf O O Hf O O O Hf O Hf Hf Hf Hf O Hf O Hf Hf O Hf O O O O O Hf O O Hf Hf O O Hf Hf O O O O O O O O O Hf Hf O O O Hf O Hf Hf O O Lu O Lu Lu O O O Ge O Ge O O Ge O Lu O Ge O Lu O O O O O Ge O Lu Ge O O O", "tags": "010100001110000111011110010011111110011000011100010101100011100111101110222111122111211111221222111121221221211221212112212121111211122211211112111111111111111111111111111111111", "positions_angstrom": [[4.026, 0.804, 6.297], [8.388, 4.277, 13.514], [7.85, 9.579, 5.451], [7.666, 6.5, 10.142], [6.425, 9.243, 6.208], [7.815, 1.216, 8.664], [9.622, 6.257, 6.126], [5.628, 2.714, 8.944], [4.418, 8.587, 10.684], [2.534, 2.408, 11.067], [1.776, 2.474, 14.332], [0.784, 2.546, 5.606], [5.471, 4.987, 5.657], [0.204, 5.222, 5.425], [9.85, 6.064, 7.744], [5.465, 7.742, 9.768], [7.105, 2.355, 9.536], [1.875, 9.534, 9.145], [6.724, 6.075, 7.718], [6.303, 6.402, 9.286], [8.06, 3.659, 9.52], [3.555, 3.497, 10.415], [9.855, 8.227, 16.32], [9.876, 7.841, 5.779], [8.093, 5.905, 5.616], [4.456, 9.073, 12.329], [2.8, 4.302, 5.545], [1.184, 4.244, 7.618], [7.863, 6.572, 11.743], [10.22, 10.221, 11.954], [1.506, 6.579, 8.925], [1.925, 1.697, 9.728], [8.684, 7.921, 12.068], [4.614, 3.947, 9.265], [5.416, 5.189, 9.876], [3.598, 0.368, 7.83], [8.024, 10.09, 8.574], [1.616, 8.02, 9.723], [6.471, 6.41, 12.573], [4.524, 2.376, 6.141], [1.084, 0.961, 5.909], [5.212, 10.276, 5.824], [9.383, 9.387, 6.02], [9.535, 9.012, 11.16], [9.846, 3.518, 13.674], [3.943, 2.689, 16.461], [1.238, 4.073, 6.006], [2.177, 0.593, 8.619], [4.113, 4.438, 7.798], [7.124, 1.749, 11.044], [6.049, 7.687, 5.81], [2.994, 7.845, 10.59], [2.629, 0.649, 5.428], [8.421, 9.529, 10.04], [5.813, 7.622, 17.714], [6.734, 9.429, 7.81], [9.28, 9.691, 7.626], [1.032, 0.646, 7.497], [7.289, 3.099, 13.262], [0.053, 4.606, 10.003], [0.2, 8.092, 10.496], [10.432, 10.447, 5.327], [4.257, 4.004, 6.24], [2.427, 5.214, 13.23], [8.678, 5.159, 12.134], [4.494, 0.186, 11.902], [4.664, 10.206, 10.316], [0.467, 5.274, 8.638], [7.046, 1.601, 12.654], [4.7, 0.256, 15.24], [5.591, 0.942, 12.801], [6.55, 6.152, 6.123], [5.499, 9.774, 24.861], [7.964, 8.355, 23.518], [2.949, 9.898, 24.974], [1.623, 10.07, 21.253], [4.145, 4.476, 19.275], [0.143, 1.148, 22.928], [0.404, 4.84, 17.096], [10.472, 9.925, 25.017], [9.8, 1.351, 24.664], [4.324, 9.838, 20.505], [0.221, 8.222, 22.961], [8.937, 5.707, 20.424], [9.567, 4.688, 24.531], [7.78, 5.295, 14.626], [5.404, 4.826, 22.876], [7.202, 0.511, 16.134], [6.642, 6.557, 21.451], [0.189, 4.915, 22.915], [3.06, 6.555, 24.902], [7.988, 4.503, 23.347], [5.516, 1.144, 20.805], [0.564, 3.014, 24.81], [8.433, 6.381, 24.992], [6.72, 9.959, 23.291], [0.954, 2.921, 16.841], [1.897, 0.498, 16.206], [4.159, 6.587, 20.717], [2.747, 6.01, 19.23], [5.528, 1.299, 23.055], [5.371, 8.164, 20.817], [4.203, 8.237, 24.412], [1.893, 3.01, 23.285], [8.343, 6.267, 18.636], [2.716, 8.264, 22.998], [1.605, 9.961, 23.368], [1.303, 6.531, 21.085], [4.255, 1.051, 24.665], [10.35, 1.51, 20.736], [5.381, 8.367, 22.799], [9.626, 8.03, 24.569], [0.373, 6.44, 24.873], [6.8, 9.967, 21.269], [2.794, 4.802, 23.057], [1.177, 3.036, 21.438], [5.781, 1.741, 25.673], [5.509, 4.898, 20.759], [9.298, 9.48, 17.264], [8.651, 2.96, 25.373], [6.929, 6.329, 23.474], [0.022, 4.73, 20.857], [8.039, 0.871, 23.943], [3.778, 1.936, 20.528], [4.323, 4.938, 24.566], [5.422, 1.105, 17.029], [8.971, 1.382, 18.799], [9.368, 7.942, 19.358], [4.434, 6.868, 17.997], [3.48, 3.015, 24.735], [9.639, 10.111, 20.677], [2.171, 7.878, 18.988], [6.431, 2.983, 20.697], [5.552, 6.767, 24.848], [2.733, 1.146, 23.143], [1.687, 6.465, 23.304], [7.694, 2.991, 18.992], [3.78, 0.301, 18.026], [6.012, 4.294, 25.352], [1.136, 1.723, 19.268], [2.71, 0.498, 19.716], [6.391, 0.897, 18.966], [0.583, 8.527, 20.208], [6.841, 2.808, 24.433], [9.02, 4.354, 17.965], [6.36, 2.938, 17.394], [10.459, 1.334, 13.238], [3.494, 8.241, 15.286], [5.107, 4.685, 17.31], [2.512, 9.109, 17.132], [1.31, 2.949, 11.986], [6.623, 8.057, 19.095], [4.919, 5.619, 15.129], [2.346, 2.153, 15.997], [1.08, 9.872, 18.619], [8.434, 10.38, 15.125], [6.707, 5.0, 19.098], [6.291, 8.115, 14.513], [5.014, 9.07, 15.214], [0.936, 8.182, 15.995], [0.067, 0.879, 17.427], [3.226, 1.204, 11.936], [1.222, 4.075, 13.671], [6.799, 6.559, 17.018], [2.699, 6.292, 15.079], [9.617, 6.708, 16.97], [0.987, 4.937, 19.076], [5.53, 9.028, 16.97], [8.138, 0.644, 13.392], [9.898, 0.841, 15.236], [9.426, 3.44, 10.719], [0.75, 5.119, 15.109], [8.164, 9.83, 19.199], [6.319, 6.341, 14.366], [2.423, 5.54, 17.103], [9.177, 3.107, 20.64], [8.944, 8.676, 14.976]]}, "structure_after_r2SCAN": {"cell_angstrom": [10.5, 10.5, 31.0], "elements": "Si Si O O Si O Si O Si Si O O O O O O Si O O Si O O Si O O O O O Si O O O O Si O O Si Si O O Si O Si Si O O Si Si O O O O O O Si O O O O O O O Si O O Si O Si Si O O Si O O O O O O Hf O Hf O O O Hf O O O O O O O Hf O O Hf O O O Hf O Hf Hf Hf Hf O Hf O Hf Hf O Hf O O O O O Hf O O Hf Hf O O Hf Hf O O O O O O O O O Hf Hf O O O Hf O Hf Hf O O Lu O Lu Lu O O O Ge O Ge O O Ge O Lu O Ge O Lu O O O O O Ge O Lu Ge O O O", "tags": "010100001110000111011110010011111110011000011100010101100011100111101110222111122111211111221222111121221221211221212112212121111211122211211112111111111111111111111111111111111", "positions_angstrom": [[4.026, 0.804, 6.297], [8.478, 4.227, 13.491], [7.85, 9.579, 5.451], [7.699, 6.457, 10.123], [6.425, 9.243, 6.208], [7.815, 1.216, 8.664], [9.622, 6.257, 6.126], [5.628, 2.714, 8.944], [4.452, 8.595, 10.664], [2.565, 2.406, 11.028], [1.958, 2.501, 14.301], [0.784, 2.546, 5.606], [5.471, 4.987, 5.657], [0.204, 5.222, 5.425], [9.85, 6.064, 7.744], [5.517, 7.753, 9.78], [7.108, 2.359, 9.52], [1.876, 9.542, 9.161], [6.724, 6.075, 7.718], [6.326, 6.4, 9.281], [8.07, 3.658, 9.514], [3.595, 3.486, 10.417], [10.082, 8.168, 16.255], [9.876, 7.841, 5.779], [8.093, 5.905, 5.616], [4.516, 9.094, 12.315], [2.8, 4.302, 5.545], [1.184, 4.244, 7.618], [7.901, 6.518, 11.716], [10.217, 10.18, 11.915], [1.522, 6.573, 8.918], [1.917, 1.72, 9.707], [8.71, 7.872, 12.057], [4.632, 3.959, 9.255], [5.423, 5.2, 9.877], [3.598, 0.368, 7.83], [8.024, 10.09, 8.574], [1.636, 8.013, 9.712], [6.514, 6.341, 12.553], [4.524, 2.376, 6.141], [1.084, 0.961, 5.909], [5.212, 10.276, 5.824], [9.383, 9.387, 6.02], [9.531, 8.964, 11.122], [9.95, 3.505, 13.659], [4.151, 2.638, 16.45], [1.238, 4.073, 6.006], [2.177, 0.593, 8.619], [4.113, 4.438, 7.798], [7.167, 1.753, 11.03], [6.049, 7.687, 5.81], [3.025, 7.858, 10.577], [2.629, 0.649, 5.428], [8.41, 9.503, 10.036], [5.987, 7.62, 17.615], [6.734, 9.429, 7.81], [9.28, 9.691, 7.626], [1.032, 0.646, 7.497], [7.391, 3.022, 13.302], [0.071, 4.616, 10.014], [0.219, 8.065, 10.487], [10.432, 10.447, 5.327], [4.257, 4.004, 6.24], [2.489, 5.252, 13.158], [8.72, 5.103, 12.102], [4.486, 0.198, 11.86], [4.667, 10.216, 10.284], [0.467, 5.274, 8.638], [7.04, 1.58, 12.62], [4.968, 0.278, 15.179], [5.534, 1.05, 12.726], [6.55, 6.152, 6.123], [5.785, 9.655, 24.769], [8.251, 8.236, 23.426], [3.236, 9.779, 24.882], [1.865, 9.958, 21.198], [4.298, 4.506, 19.174], [0.422, 1.053, 22.833], [0.617, 4.836, 17.065], [10.759, 9.806, 24.925], [10.087, 1.232, 24.572], [4.657, 9.745, 20.538], [0.473, 8.105, 22.81], [9.213, 5.532, 20.31], [9.854, 4.57, 24.439], [7.88, 5.254, 14.603], [5.689, 4.729, 22.767], [7.503, 0.416, 16.156], [6.922, 6.444, 21.319], [0.519, 4.722, 22.816], [3.347, 6.436, 24.81], [8.275, 4.384, 23.255], [5.888, 1.109, 20.767], [0.851, 2.895, 24.718], [8.72, 6.262, 24.9], [7.007, 9.84, 23.199], [1.161, 2.9, 16.835], [2.06, 0.496, 16.16], [4.386, 6.577, 20.638], [2.943, 6.073, 19.14], [5.815, 1.18, 22.963], [5.713, 8.042, 20.738], [4.49, 8.118, 24.32], [2.18, 2.891, 23.193], [8.524, 6.237, 18.612], [3.003, 8.145, 22.906], [1.892, 9.842, 23.276], [1.546, 6.442, 21.02], [4.542, 0.932, 24.573], [10.606, 1.363, 20.727], [5.691, 8.237, 22.714], [9.912, 7.911, 24.477], [0.66, 6.322, 24.781], [7.106, 9.886, 21.175], [3.081, 4.683, 22.965], [1.513, 2.814, 21.235], [6.068, 1.622, 25.58], [5.707, 4.835, 20.652], [9.703, 9.413, 17.262], [8.938, 2.842, 25.281], [7.216, 6.21, 23.382], [0.284, 4.57, 20.767], [8.326, 0.752, 23.851], [4.122, 1.857, 20.461], [4.61, 4.819, 24.474], [5.677, 1.034, 16.989], [9.228, 1.341, 18.697], [9.539, 7.874, 19.397], [4.547, 7.024, 17.997], [3.766, 2.896, 24.643], [9.84, 10.014, 20.692], [2.052, 7.973, 18.881], [6.699, 2.954, 20.61], [5.839, 6.648, 24.756], [3.02, 1.027, 23.051], [1.974, 6.346, 23.211], [7.951, 2.965, 18.902], [4.023, 0.19, 17.994], [6.298, 4.175, 25.26], [1.362, 1.188, 19.043], [3.169, 0.315, 19.793], [6.654, 0.806, 18.908], [0.698, 8.355, 20.378], [7.128, 2.689, 24.341], [9.242, 4.293, 17.915], [6.578, 2.879, 17.353], [10.594, 1.358, 13.023], [3.674, 8.295, 15.217], [5.29, 4.63, 17.209], [2.719, 9.114, 17.016], [1.376, 2.985, 11.971], [6.894, 7.998, 18.962], [5.009, 5.633, 15.1], [2.552, 2.157, 15.942], [1.351, 10.185, 18.706], [8.522, 10.283, 14.905], [6.891, 4.96, 19.004], [6.478, 8.106, 14.436], [5.212, 9.078, 15.122], [1.153, 8.097, 15.877], [0.084, 0.939, 17.082], [3.168, 1.152, 11.899], [1.327, 4.069, 13.616], [6.891, 6.488, 16.913], [2.791, 6.35, 14.981], [9.803, 6.686, 16.963], [1.274, 4.847, 19.03], [5.755, 9.031, 16.872], [8.052, 0.489, 13.289], [9.999, 0.765, 14.99], [9.448, 3.423, 10.666], [0.888, 5.08, 15.086], [8.416, 9.786, 19.122], [6.434, 6.316, 14.341], [2.593, 5.608, 17.042], [9.453, 2.941, 20.624], [9.113, 8.604, 14.964]]}, "run_times": ["melt and quench of 2 cells with the learned potential PET-MAD, 64 runs (177 atoms): 4,263 to 6,006 s each on 4 vCPUs (AMD EPYC).", "r²SCAN relaxation, 127 runs (177 atoms): 154 to 1,325 s each on 16 vCPUs (AMD EPYC, Intel Xeon).", "HSE06 single point, 4 runs (177 atoms): 616 to 988 s each on 16 vCPUs (AMD EPYC, Intel Xeon).", "r²SCAN relaxation (177 atoms): 655 s on 16 vCPUs (Intel Xeon)."]}